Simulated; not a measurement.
{"formula": "Ca2Mn2O5", "space_group": "Pbam", "property": "magnetic ground state among collinear orders", "method": {"name": "r²SCAN+U (U = 1.7 eV on Mn)", "program": "dft", "known_error": "On oxides and halides with a U in our tests, it told rightly whether a magnet has a net moment or is an antiferromagnet in 158 of 184, missed measured ordered moments by 0.3 μB on average, and gave an order to 10 of 11 that really have none."}, "notes": ["The moments are spins alone, and a site's is that within a sphere whose radius is about 0.4 of its atom's shortest bond.", "A label such as O3 counts that element's sites, in the structure's order.", "In our tests on oxides, the gap in r²SCAN with a U missed measured ones by 0.5 eV on average, and was about as often too wide as too narrow."], "caution": "Some of these results are doubtful; see the notes after them.", "structure": {"cell": {"a": 5.409, "b": 10.117, "c": 3.766}, "sites": [["Ca", "4g", 0.1817, 0.1368, 0], ["Mn", "4h", 0.2138, 0.3851, 0.5], ["O", "2b", 0, 0, 0.5], ["O", "4g", 0.2113, 0.3974, 0], ["O", "4h", 0.0808, 0.711, 0.5]], "relaxed_in": "r²SCAN+U (U = 1.7 eV on Mn)", "starting_structure": "a calculated one from the Materials Project"}, "values": {"magnetic_order": "antiferromagnetic", "kind_of_order_is_decided_in_this_method": true, "net_moment_μB_per_formula_unit": 0.0, "site_moments_μB": {"Mn": [3.15, -3.15], "O3": [0.05, -0.05]}, "list_of_orders": [{"order": "the ground state's order (spins opposed in all of the Mn–Mn pairs at 3.37 Å, half at 3.80 Å and all at 3.89 Å)", "energy_meV_per_magnetic_atom": -68}, {"order": "spins opposed in all of the Mn–Mn pairs at 3.37 Å, 3/4 at 3.80 Å and none at 3.89 Å", "energy_meV_per_magnetic_atom": -41}, {"order": "spins opposed in none of the Mn–Mn pairs at 3.37 Å, half at 3.80 Å and none at 3.89 Å", "energy_meV_per_magnetic_atom": -38}, {"order": "spins opposed in all of the Mn–Mn pairs at 3.37 Å, none at 3.80 Å and all at 3.89 Å", "energy_meV_per_magnetic_atom": -38}, {"order": "spins opposed in all of the Mn–Mn pairs at 3.37 Å, all at 3.80 Å and all at 3.89 Å", "energy_meV_per_magnetic_atom": -36}, {"order": "parallel spins", "energy_meV_per_magnetic_atom": 0}]}, "ground_state": {"method": "r²SCAN+U", "program": "dft", "energy_above_hull_meV_per_atom": 33}, "notes_on_the_results": {"notes": ["By their coarse meshes of k-points, the list's energies can be several meV off.", "Spins are opposed in all of the Mn–Mn pairs at 3.28 Å and in all at 3.77 Å. The pairs that O bridges at over 140° are Mn–O–Mn at 3.77 Å (172°) and 3.87 Å (180°), all opposed; and Mn–O–Mn at 3.85 Å (154°), all parallel.", "This is the lowest state found from 13 collinear starts. The list's distances and energies, per Mn, are from rougher runs with fewer k-points, on the structure relaxed from parallel spins. With the two compared states relaxed and with the full k-points, this state lies 79 meV per Mn below parallel spins. The list leaves out further states, from −29 up.", "The electrons with a U may settle in several states, and this is the lowest that a search found in this cell."]}}